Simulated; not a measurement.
{"title": "HF breaking the Ge–Ge back bond of (*Ge)₃GeBr, on Ge(111), with one H on each top Ge atom", "sort": "cleavage of a back bond", "process": "chemical etching, by neutral molecules or atoms in a vacuum, with no ions, light or solvent", "equation": "(*Ge)₃GeBr + HF(g) → (*Ge)₂GeBrF + *GeH", "notation": "A star marks an atom that is bound to the rest of the solid, a dot a dangling bond, and (g) one molecule or atom in the gas.", "surface": "Ge(111), with one H on each top Ge atom. On the reacting Ge atom, Br took the place of H.", "molecules": ["HF, hydrogen fluoride"], "series": [{"series": "A molecule breaks one of a surface atom's bonds (the proton's relay: none; the surface: Ge(111), with one H on each top Ge atom; the site: 1; the bond: to *Ge (a back bond); the atom's end groups: Br; the atom's bonds to the solid: 3)", "what_changes": "the etchant", "here": "HF"}, {"series": "A molecule breaks one of a surface atom's bonds (the etchant: HF; the proton's relay: none; the surface: Ge(111), with one H on each top Ge atom; the site: 1; the bond: to *Ge (a back bond); the atom's bonds to the solid: 3)", "what_changes": "the atom's end groups", "here": "Br"}, {"series": "A molecule breaks one of a surface atom's bonds (the etchant: HF; the proton's relay: none; the atom's end groups: Br; the atom's bonds to the solid: 3; the kind of bond: one to the solid)", "what_changes": "the surface and its site", "here": "Ge(111), with one H on each top Ge atom; site 1; (*Ge)₃GeBr; bond to *Ge (a back bond)"}], "method": {"slab": "The slab was cut from the bulk crystal, with 3 bilayers and an H-capped back. The lowest bilayer and its H are held. For this record DFT relaxed all but the 27 held atoms of the slab's 72 (Ge₅₄H₁₇Br), in a periodic cell of 12.00 by 12.00 Å at 120° (1.25 nm²) that is 27.5 Å high.", "dft": "Plane-wave PAW DFT, with a cutoff of 570 eV (around which the plane waves fade out), a 2×2 mesh of k-points shifted from Γ by 0.5 and 0.5 of a step, Gaussian smearing of 0.01 eV and a dipole correction. Each gas is one molecule in a box, at the same cutoff. Structures were converged on r²SCAN+rVV10's own forces, to 0.03 eV/Å unless a doubt says otherwise, by our optimiser, in which a learned potential only chooses the next point. Each energy is then a single point with a search for lower electronic states, magnetic ones included. The values in HSE06-D3(BJ), rev-vdW-DF2, RPBE and ωB97M-V are such single points on r²SCAN+rVV10's structures, and not those methods' own minima or saddles. RPBE has no dispersion term, so can put a state that dispersion binds, as it does a large adsorbed molecule, far too high.", "search": "Paths were searched with the potential PET-MAD (PET-MAD-S 1.6, learned from r²SCAN without spin), with D3(BJ) added. From 3 choices of reacting atoms it relaxed 98 poses with the bonds half made, tried to climb from 4 of them to saddles, and drove the bonds from 10 other starts, and found 11 paths, repeats included. 3 of the lowest paths were then tried in DFT. The record gives one that runs downhill from the gas if there is one, and otherwise the lowest, preferring those without side reactions. Each saddle has a negative curvature in DFT, and was followed down on both sides. A lower path, or another reaction altogether, may exist. Any barrier between the gas and the path's start wasn't searched for in DFT. Beside those counts, a second search from 25 new starts, with another learned potential, offered DFT one further path. The path that is given came from it.", "zero_point_terms": "They are harmonic, from the vibrations of 12 atoms at and around the reacting bonds, with all the others held.", "warnings": "The optimiser's points go through the program's interface for dynamics, which can warn of a trajectory's energy whenever the search jumps to an unrelated structure. A real change of electronic state at a given structure shows against its single point, and is then listed as a doubt."}, "known_errors": ["Where 17 saddles from the same search were set against experiments, mostly for small molecules on silicon and metals, r²SCAN+rVV10's energy from the gas was off by 0.38 eV on average (70% of their mean size), and too low in 16. Against seven measured activation energies of eliminations from silanes, halodisilanes and germanes in the gas, r²SCAN+rVV10 with zero-point terms was off by 0.18 eV on average (8%), and missed our mark on the changes between like reactions (0.28 eV off, or about 100% of their mean size). On those molecules ωB97M-V (7%) and CCSD(T) (5%) met our marks. The highest step of one atom's removal didn't predict the measured activation energies of eight whole etches of Si and SiO₂, and missed our mark. Three of those, all by halogens or their atoms, had a stage for which no path to a stable product was found, and the other five were off by 0.8 eV on average (about 80%).", "In a random 44 steps with a whole barrier, a harder search from another seed moved that by a mean 0.04 eV (3%), and lowered no highest saddle by over 0.05 eV, but in two it found only a barrier 0.3 or 0.5 eV (5 or 48%) higher. Of eight with a partial or stray path, it lowered one by 1.05 eV (75% of those barriers' mean). Of 11 with no barrier, it gave a saddle in one. ", "Energies are electronic ones, extrapolated to no smearing, with no zero-point, thermal or entropy terms and no spin–orbit coupling. They hold for this slab and coverage, and the slab's size wasn't varied for this case."], "reacting_bonds": {"mechanism_searched": "The reacting Ge atom gains F, and the Ge atom from which it parts gains H.", "site_and_mechanism": "directly", "bonds_to_form": ["Ge46–F73", "Ge40–H74"], "bonds_to_break": ["F73–H74", "Ge46–Ge40"]}, "outcome": "One saddle was found on the path.", "values": [{"quantity": "barrier", "definition": "The energy of the saddle less that of the path's start.", "eV": {"r²SCAN+rVV10": 2.23, "HSE06-D3(BJ)": 2.47, "rev-vdW-DF2": 2.17, "RPBE": 2.41, "ωB97M-V": 2.48}, "agreement": "The slab's 4 methods with dispersion span 0.31 eV, or 14% of r²SCAN+rVV10's value.", "zero_point_term_to_add_eV": {"r²SCAN+rVV10": -0.14}}, {"quantity": "saddle's energy from the gas", "definition": "The energy of the saddle less that of the reactants apart. It's negative where the saddle lies below the gas's level.", "eV": {"r²SCAN+rVV10": 1.94, "HSE06-D3(BJ)": 2.2, "rev-vdW-DF2": 1.9, "RPBE": 2.31, "ωB97M-V": 2.23}, "agreement": "The slab's 4 methods with dispersion agree on the sign, and span 0.33 eV, or 17% of r²SCAN+rVV10's value. RPBE, without dispersion, has the same sign as r²SCAN+rVV10.", "zero_point_term_to_add_eV": {"r²SCAN+rVV10": -0.08}}, {"quantity": "reverse barrier", "definition": "The energy of the saddle less that of the path's end.", "eV": {"r²SCAN+rVV10": 1.36, "HSE06-D3(BJ)": 1.39, "rev-vdW-DF2": 1.25, "RPBE": 1.29, "ωB97M-V": 1.58}, "agreement": "The slab's 4 methods with dispersion span 0.33 eV, or 24% of r²SCAN+rVV10's value.", "zero_point_term_to_add_eV": {"r²SCAN+rVV10": -0.09}}, {"quantity": "adsorption energy", "definition": "The energy of the path's start less that of the reactants apart. It's negative where the gas binds, before it reacts. Only places near the reacting sites were searched.", "eV": {"r²SCAN+rVV10": -0.29, "HSE06-D3(BJ)": -0.27, "rev-vdW-DF2": -0.26, "RPBE": -0.1, "ωB97M-V": -0.25}, "agreement": "The slab's 4 methods with dispersion agree on the sign, and span 0.04 eV, or 14% of r²SCAN+rVV10's value. RPBE, without dispersion, has the same sign as r²SCAN+rVV10.", "zero_point_term_to_add_eV": {"r²SCAN+rVV10": 0.05}}, {"quantity": "reaction energy", "definition": "The energy of the path's end less that of the reactants apart. It's negative where the step releases energy. The product is the minimum in which this path ends, and may not be the lowest.", "eV": {"r²SCAN+rVV10": 0.58, "HSE06-D3(BJ)": 0.81, "rev-vdW-DF2": 0.65, "RPBE": 1.02, "ωB97M-V": 0.65}, "agreement": "The slab's 4 methods with dispersion agree on the sign, and span 0.23 eV, or 40% of r²SCAN+rVV10's value. RPBE, without dispersion, has the same sign as r²SCAN+rVV10.", "zero_point_term_to_add_eV": {"r²SCAN+rVV10": 0.0}}, {"quantity": "reaction energy to the lowest product found", "definition": "The same equation's energy, to the lowest product found, which was built from another form of it by exchanging the places of unlike groups on one or two atoms, and relaxed by DFT. No path to that product was calculated. This case's series take this value. Its route or site: directly. In it Ge40 is bonded to H74, Ge31, Ge50 and Ge49; Ge46 is bonded to F73, Br72, Ge39 and Ge37; F73 is bonded to Ge46; H74 is bonded to Ge40.", "eV": {"r²SCAN+rVV10": 0.47, "HSE06-D3(BJ)": 0.71, "rev-vdW-DF2": 0.58, "RPBE": 1.0, "ωB97M-V": 0.52}, "agreement": "The slab's 4 methods with dispersion agree on the sign, and span 0.24 eV, or 51% of r²SCAN+rVV10's value. RPBE, without dispersion, has the same sign as r²SCAN+rVV10."}], "rate_constants": {"about": "log₁₀ of rates in s⁻¹ over one saddle at one site, by harmonic transition-state theory. Each takes its method's energies, and r²SCAN+rVV10's quantum vibrations of the atoms that the zero-point terms cover, with those under 50 cm⁻¹ raised to that. The spread is that of the methods with dispersion. It isn't the whole error, since tunnelling, other paths, anharmonic motion and the other atoms' entropy are left out. None is given where a barrier is too low for the theory, or from a molecule that the method binds by under 3kT. They haven't been checked against measurements, and aren't rates of growth or etching.", "tables": [{"of": "From the gas over the saddle. It's for a free site and an ideal gas at 1 Torr, and holds while adsorbed molecules mostly desorb again. None is given where they would mostly fill the site.", "rates": [{"celsius": 25, "log10_per_second": {"r²SCAN+rVV10": -28.2, "HSE06-D3(BJ)": -32.6, "rev-vdW-DF2": -27.6, "RPBE": -34.5, "ωB97M-V": -33.1}, "spread_in_decades": 5.5}, {"celsius": 250, "log10_per_second": {"r²SCAN+rVV10": -14.8, "HSE06-D3(BJ)": -17.3, "rev-vdW-DF2": -14.5, "RPBE": -18.4, "ωB97M-V": -17.6}, "spread_in_decades": 3.1}, {"celsius": 600, "log10_per_second": {"r²SCAN+rVV10": -7.5, "HSE06-D3(BJ)": -9.1, "rev-vdW-DF2": -7.3, "RPBE": -9.7, "ωB97M-V": -9.2}, "spread_in_decades": 1.9}]}, {"of": "From the path's start over the saddle. The molecule can desorb instead, so this doesn't rank gases by how readily they react.", "rates": [{"celsius": 25, "log10_per_second": {"r²SCAN+rVV10": -23.3, "HSE06-D3(BJ)": -27.4, "rev-vdW-DF2": -22.3, "RPBE": null, "ωB97M-V": -27.6}, "spread_in_decades": 5.3}, {"celsius": 250, "log10_per_second": {"r²SCAN+rVV10": -8.1, "HSE06-D3(BJ)": -10.5, "rev-vdW-DF2": -7.6, "RPBE": null, "ωB97M-V": -10.6}, "spread_in_decades": 3.0}, {"celsius": 600, "log10_per_second": {"r²SCAN+rVV10": -0.1, "HSE06-D3(BJ)": null, "rev-vdW-DF2": null, "RPBE": null, "ωB97M-V": null}}]}, {"of": "Backwards from the path's end over the saddle.", "rates": [{"celsius": 25, "log10_per_second": {"r²SCAN+rVV10": -8.8, "HSE06-D3(BJ)": -9.2, "rev-vdW-DF2": -6.9, "RPBE": -7.6, "ωB97M-V": -12.4}, "spread_in_decades": 5.5}, {"celsius": 250, "log10_per_second": {"r²SCAN+rVV10": 0.7, "HSE06-D3(BJ)": 0.4, "rev-vdW-DF2": 1.7, "RPBE": 1.4, "ωB97M-V": -1.4}, "spread_in_decades": 3.1}, {"celsius": 600, "log10_per_second": {"r²SCAN+rVV10": 5.7, "HSE06-D3(BJ)": 5.6, "rev-vdW-DF2": 6.4, "RPBE": 6.1, "ωB97M-V": 4.5}, "spread_in_decades": 1.9}]}]}, "states": {"about": "All of these are r²SCAN+rVV10's, unless a key names another method. An atom's number is its place in the cell, and a bonded neighbour is any atom within about 1.3 times the sum of the covalent radii, which at a saddle can be a mere contact. Energies count from the surface before the step, with any arriving gas far away. An imaginary wavenumber is from DFT's curvature along a direction that the optimiser's model gave, so its size is a lower limit. Stiff vibrations are the harmonic ones above 1300 cm⁻¹, of the atoms around the reacting bonds alone. Bader's charges are left out where their basins were doubtful, and on a slab with covalent bonds between like atoms, where their signs can mislead. Löwdin's are on another scale, and are too positive by the electrons that their orbitals miss, as their mean shows. A slab's gap and edges are those of the whole thin slab at its k-points, surface states and underside included, so they aren't the material's own. Those points omit Γ, so they can overstate even the slab's gap, and serve only to compare states. Where a molecule has no bound empty level, its LUMO is a state of its box. The dipole is the whole cell's, and is positive where its positive end is on top.", "in_order": [{"state": "the surface before the step", "is": "a minimum", "lengths_Å": {"Ge46–Ge40": 2.44}, "stiff_vibrations_per_cm": [2051, 2055], "bonded_neighbours_Å": {"Ge40": "Ge50 2.44, Ge49 2.44, Ge46 2.44, Ge31 2.44", "Ge46": "Br72 2.36, Ge40 2.44, Ge39 2.44, Ge37 2.44"}, "loewdin_charges_e": {"Ge40": 0.01, "Ge46": 0.24, "mean of all atoms": 0.03}, "gap_eV": {"r²SCAN+rVV10": 1.48, "HSE06-D3(BJ)": 1.82}, "band_edges_from_the_vacuum_eV": {"r²SCAN+rVV10": {"highest_filled": -4.97, "lowest_empty": -3.49}, "HSE06-D3(BJ)": {"highest_filled": -5.15, "lowest_empty": -3.33}}, "dipole_e_Å": -0.19}, {"state": "the arriving gas", "is": "a molecule of HF", "lengths_Å": {"F73–H74": 0.92}, "stiff_vibrations_per_cm": [4095], "bonded_neighbours_Å": {"F73": "H74 0.92", "H74": "F73 0.92"}, "loewdin_charges_e": {"F73": -0.46, "H74": 0.53, "mean of all atoms": 0.04}, "homo_lumo_gap_eV": {"r²SCAN+rVV10": 9.73, "HSE06-D3(BJ)": 10.74}}, {"state": "the path's start", "is": "a minimum", "energy_eV": -0.29, "lengths_Å": {"Ge46–F73": 4.36, "Ge40–H74": 4.27, "F73–H74": 0.94, "Ge46–Ge40": 2.44}, "stiff_vibrations_per_cm": [2053, 2088, 3710], "bonded_neighbours_Å": {"Ge40": "Ge50 2.44, Ge49 2.44, Ge46 2.44, Ge31 2.45", "Ge46": "Br72 2.39, Ge37 2.44, Ge39 2.44, Ge40 2.44", "F73": "H74 0.94", "H74": "F73 0.94"}, "loewdin_charges_e": {"Ge40": 0.01, "Ge46": 0.23, "F73": -0.47, "H74": 0.46, "mean of all atoms": 0.03}, "gap_eV": {"r²SCAN+rVV10": 1.48, "HSE06-D3(BJ)": 1.82}, "dipole_e_Å": -0.33}, {"state": "the saddle", "is": "a saddle", "energy_eV": 1.94, "lengths_Å": {"Ge46–F73": 1.99, "Ge40–H74": 1.74, "F73–H74": 1.18, "Ge46–Ge40": 3.1}, "angles_deg": {"H74–F73–Ge46": 76, "Ge40–Ge46–F73": 66, "F73–H74–Ge40": 174, "Ge46–Ge40–H74": 39}, "imaginary_wavenumber_per_cm": 751, "stiff_vibrations_per_cm": [2046, 2050], "bonded_neighbours_Å": {"Ge40": "H74 1.74, Ge31 2.42, Ge50 2.42, Ge49 2.44", "Ge46": "F73 1.99, Br72 2.39, Ge39 2.44, Ge37 2.47", "F73": "H74 1.18, Ge46 1.99", "H74": "F73 1.18, Ge40 1.74"}, "loewdin_charges_e": {"Ge40": -0.14, "Ge46": 0.55, "F73": -0.42, "H74": 0.26, "mean of all atoms": 0.03}, "gap_eV": {"r²SCAN+rVV10": 1.34, "HSE06-D3(BJ)": 1.72}, "dipole_e_Å": -0.31}, {"state": "the path's end", "is": "a minimum", "energy_eV": 0.58, "lengths_Å": {"Ge46–F73": 1.77, "Ge40–H74": 1.55, "F73–H74": 2.37, "Ge46–Ge40": 3.37}, "stiff_vibrations_per_cm": [1949, 2069, 2072], "bonded_neighbours_Å": {"Ge40": "H74 1.55, Ge31 2.39, Ge50 2.42, Ge49 2.42", "Ge46": "F73 1.77, Br72 2.36, Ge39 2.48, Ge37 2.48", "F73": "Ge46 1.77", "H74": "Ge40 1.55"}, "loewdin_charges_e": {"Ge40": 0.15, "Ge46": 0.71, "F73": -0.48, "H74": -0.08, "mean of all atoms": 0.03}, "gap_eV": {"r²SCAN+rVV10": 1.55, "HSE06-D3(BJ)": 1.89}, "dipole_e_Å": -0.32}]}, "structures": {"about": "Positions in Å of the reacting groups and the atoms that hold them, with the vacuum along +z. The minima and saddles are r²SCAN+rVV10's. The slab is periodic in its plane, so two bonded atoms may be printed a cell apart.", "the path's start": "Ge31 6.01 8.08 11.61; Ge37 1.98 8.10 14.04; Ge39 4.01 4.58 14.05; Ge40 6.04 8.10 14.05; Ge46 4.00 6.93 14.72; Ge49 8.02 6.93 14.86; Ge50 6.00 10.40 14.85; Br72 3.91 6.98 17.11; F73 6.62 5.42 17.87; H74 5.82 5.87 17.69", "the saddle": "Ge31 5.98 8.06 11.59; Ge37 1.94 8.14 14.13; Ge39 3.98 4.49 14.10; Ge40 5.98 8.07 14.00; Ge46 3.54 6.61 15.22; Ge49 8.05 7.00 14.76; Ge50 6.03 10.35 14.79; Br72 2.38 6.08 17.24; F73 5.03 6.92 16.51; H74 5.45 7.33 15.48", "the path's end": "Ge31 6.08 8.13 11.47; Ge37 1.90 8.07 14.18; Ge39 3.94 4.52 14.18; Ge40 6.07 8.12 13.86; Ge46 3.48 6.62 15.41; Ge49 7.93 6.89 14.81; Ge50 5.94 10.34 14.81; Br72 2.38 5.99 17.40; F73 4.81 7.38 16.29; H74 4.73 7.35 13.92"}, "run_times": ["r²SCAN+rVV10 relaxation, with the learned potential PET-MAD choosing the steps, 6 runs (72 to 74 atoms): 45 to 491 s each on 16 vCPUs (AMD EPYC, AMD EPYC 9755, Intel Xeon).", "r²SCAN+rVV10 single point, with a search for lower electronic states, 9 runs (72 to 74 atoms): 137 to 300 s each on 16 vCPUs (AMD EPYC, AMD EPYC 9755, Intel Xeon).", "search for the step's paths with the learned potential PET-MAD and D3(BJ) (74 atoms): 796 s on 16 vCPUs (Intel Xeon).", "starts for a second search with the learned potential PET-MAD and D3(BJ) (74 atoms): 109 s on 8 vCPUs (Intel Xeon).", "searches for saddles and their ends with a learned potential, and not DFT (74 atoms): 31 s on one shared H100.", "single points on a second search's paths with the learned potential PET-MAD and D3(BJ) (74 atoms): 20 s on 4 vCPUs (AMD EPYC).", "r²SCAN+rVV10 relaxation of a molecule in the DFT code, with the learned potential PET-MAD choosing the steps (2 atoms): 11 s on 8 vCPUs (AMD EPYC).", "r²SCAN+rVV10 single point of a molecule in the DFT code, with a search for lower electronic states (2 atoms): 17 s on 8 vCPUs (AMD EPYC).", "r²SCAN+rVV10 search for saddles and their ends in the DFT code, with the learned potential PET-MAD choosing the steps (74 atoms): 1,055 s on 16 vCPUs (AMD EPYC).", "rev-vdW-DF2 single point, with a search for lower electronic states, 2 runs (72 to 74 atoms): 145 to 171 s each on 16 vCPUs (AMD EPYC 9755, Intel Xeon).", "RPBE single point, with a search for lower electronic states, 2 runs (72 to 74 atoms): 145 to 192 s each on 16 vCPUs (AMD EPYC 9755, Intel Xeon).", "HSE06-D3(BJ) single point, with a search for lower electronic states (74 atoms): 22 s on one H100.", "ωB97M-V single point, with a search for lower electronic states (74 atoms): 66 s on one H100.", "rev-vdW-DF2 single point of a molecule in the DFT code, with a search for lower electronic states (2 atoms): 9 s on 8 vCPUs (AMD EPYC).", "RPBE single point of a molecule in the DFT code, with a search for lower electronic states (2 atoms): 6 s on 8 vCPUs (AMD EPYC).", "HSE06-D3(BJ) single point of a molecule in the DFT code, with a search for lower electronic states (2 atoms): 12 s on 8 vCPUs (AMD EPYC).", "ωB97M-V single point of a molecule in the DFT code, with a search for lower electronic states (2 atoms): 30 s on 8 vCPUs (AMD EPYC).", "HSE06-D3(BJ) single point, with a search for lower electronic states (72 atoms): 908 s on 16 vCPUs (AMD EPYC).", "ωB97M-V single point, with a search for lower electronic states (72 atoms): 4,378 s on 16 vCPUs (Intel Xeon 6975P-C).", "rev-vdW-DF2 single points on 3 structures in the DFT code, with a search for lower electronic states (74 atoms): 238 s on 16 vCPUs (AMD EPYC).", "RPBE single points on 3 structures in the DFT code, with a search for lower electronic states (74 atoms): 226 s on 16 vCPUs (AMD EPYC).", "HSE06-D3(BJ) single points on 3 structures in the DFT code, with a search for lower electronic states (74 atoms): 3,183 s on 16 vCPUs (Intel Xeon).", "ωB97M-V single points on 3 structures in the DFT code, with a search for lower electronic states (74 atoms): 14,137 s on 16 vCPUs (Intel Xeon).", "r²SCAN+rVV10 force constants by finite differences in the DFT code, 4 runs (72 to 74 atoms): 1,380 to 2,719 s each on 16 vCPUs (AMD EPYC 9755, Intel Xeon).", "r²SCAN+rVV10 force constants by finite differences in the DFT code (2 atoms): 25 s on 8 vCPUs (AMD EPYC)."]}